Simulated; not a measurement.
{"material": "amorphous Si₂₆Te₇₄", "nominal_atomic_percent": {"Si": 26.0, "Te": 74.0}, "how_its_cells_were_made": "A learned potential (a NEP) cooled 6 melts of about 100 atoms (starting temperature 1200 K) at 0.7 K/ps, under 0.3 GPa, and another, PET-MAD, annealed them. VASP, in r²SCAN+rVV10 without spin, then relaxed each glass's atoms and volume at 0 K. The melts were cooled under a load, which was chosen to bring six trial glasses near their measured densities. So fast a quench leaves more disorder than a real glass has, and the composition may really crystallise or unmix.", "cell": "Number 6 of 6. One cell's values scatter about the glass's.", "atoms_in_the_cell": {"Si": 26, "Te": 74}, "structure": {"method": "A learned potential's quench, last relaxed in r²SCAN+rVV10 by our DFT code.", "cubic_cell_side_angstrom": 15.265, "positions_angstrom": {"Si": [[12.53, 13.43, 0.86], [4.29, 3.28, 4.1], [8.94, 4.71, 9.89], [3.6, 7.94, 8.89], [13.27, 12.14, 8.89], [8.2, 2.74, 15.1], [6.02, 3.73, 2.58], [12.1, 15.16, 4.27], [0.59, 4.59, 4.31], [4.1, 15.26, 14.58], [3.76, 11.78, 0.51], [6.02, 11.17, 0.69], [3.76, 11.42, 7.47], [13.82, 13.14, 6.84], [1.48, 10.73, 7.91], [8.87, 3.73, 11.99], [0.49, 6.21, 12.58], [0.47, 7.59, 14.48], [0.03, 4.01, 13.28], [2.94, 4.48, 7.13], [12.73, 9.76, 0.43], [6.73, 6.9, 2.59], [14.78, 6.46, 1.04], [14.11, 2.38, 10.19], [6.83, 10.52, 2.81], [2.65, 14.15, 13.1]], "Te": [[5.24, 1.61, 5.72], [10.79, 14.77, 2.13], [3.35, 11.73, 13.26], [6.93, 1.57, 1.66], [5.1, 5.59, 1.14], [1.51, 8.23, 7.51], [0.2, 11.44, 10.0], [6.35, 9.11, 14.51], [11.75, 12.75, 13.84], [3.26, 12.02, 5.03], [9.72, 1.37, 11.58], [14.69, 7.35, 10.6], [0.91, 6.83, 3.11], [4.26, 5.51, 9.01], [7.78, 3.54, 7.99], [13.24, 8.87, 6.62], [7.86, 4.97, 3.81], [9.2, 8.31, 11.67], [5.86, 8.64, 4.24], [0.05, 11.3, 5.84], [6.68, 3.57, 13.21], [2.99, 14.72, 10.64], [5.36, 9.49, 7.95], [14.59, 9.8, 13.88], [13.26, 2.77, 12.51], [14.54, 0.19, 3.89], [14.64, 4.0, 0.47], [9.38, 12.37, 9.61], [2.25, 10.12, 1.67], [12.28, 2.99, 8.53], [11.44, 10.46, 8.32], [5.12, 1.1, 11.4], [6.32, 14.7, 13.5], [2.2, 2.8, 12.64], [4.01, 5.55, 5.14], [7.61, 13.05, 0.46], [10.48, 5.16, 13.34], [12.23, 6.18, 4.14], [3.47, 14.07, 1.49], [3.48, 8.63, 11.31], [9.39, 4.8, 0.66], [11.46, 5.2, 10.01], [7.22, 12.39, 6.72], [8.96, 7.89, 6.15], [0.42, 13.33, 13.87], [11.59, 13.13, 5.7], [7.69, 6.91, 9.73], [3.04, 6.07, 12.36], [3.38, 2.3, 15.23], [13.46, 3.73, 3.88], [10.59, 10.32, 14.49], [0.43, 4.72, 6.85], [10.91, 1.98, 5.14], [14.85, 0.17, 6.83], [0.99, 3.66, 9.95], [3.21, 2.0, 7.56], [14.72, 15.19, 10.0], [8.33, 0.81, 8.29], [12.36, 7.32, 1.02], [5.16, 13.36, 8.38], [5.86, 12.71, 4.21], [10.15, 8.91, 3.84], [12.73, 8.63, 12.09], [9.15, 11.44, 3.42], [8.1, 10.82, 11.54], [11.43, 6.69, 6.88], [2.86, 8.19, 14.96], [12.07, 13.97, 10.15], [8.27, 8.41, 1.18], [13.97, 15.23, 15.1], [1.97, 2.69, 3.31], [8.68, 0.44, 5.57], [9.98, 1.09, 14.33], [13.38, 11.42, 2.21]]}}, "density": {"method": "The volume that VASP's r²SCAN+rVV10 gave after the learned potential's quench.", "known_error": "It was about 4% under the measured density in 32 chalcogenide glasses and films.", "g_per_cm3": 4.75}, "thermal_conductivity": {"method": "Calculated by the harmonic theory of Allen and Feldman, in r²SCAN+rVV10 without spin, by our plane-wave PAW DFT code. That relaxed the cell's atoms again at its volume, to 0.003 eV/Å, and found its force constants by perturbation theory, at 300 eV and Γ. They were interpolated to 4×4×4 wavevectors, with the long-ranged forces of the Born charges. A mode's diffusivity sums its couplings to the others by the heat flux, and we gave that sum's delta function a Gaussian's standard deviation of 0.31 meV, which is four spacings of the lower half of the modes. The modes have Bose–Einstein statistics, and the structure is frozen at every temperature. Anharmonicity, the long free paths of sound waves, any electrons' heat and a film's interfaces are left out.", "known_error": "It usually reads low, and it failed its check on changes. For about 35 chalcogenide glasses and films at room temperature, it gave a median of about 0.75 of the measured value, and 0.6 to 1.15 for eight in ten. Most bulk selenides read about 0.7, as did Ge₂Sb₂Te₅, the best-measured film, while one laboratory's films and two Te-rich glasses mostly read high. It followed the changes among bulk Ge–Ga–Se glasses, but among like tellurides it did worse than assuming none. Other temperatures are unchecked, and many such glasses soften or crystallise below 600 K.", "at_300_k_w_per_m_k": 0.108, "along_x_y_and_z_at_300_k_w_per_m_k": [0.0985, 0.11, 0.115], "by_temperature_w_per_m_k": {"100 K": 0.0999, "150 K": 0.104, "200 K": 0.106, "250 K": 0.107, "300 K": 0.108, "400 K": 0.108, "500 K": 0.109, "600 K": 0.109}}, "dielectric_response": {"method": "Perturbation theory in r²SCAN+rVV10 by our DFT code, on one shifted k-point, with the ions' part from the harmonic modes at Γ. One soft mode can dominate that part in a cell.", "known_error": "These weren't checked against measurements, and defect levels in a quenched cell's gap can inflate them. In 99 chalcogenide cells the electronic constant was a median 6% above that of a method in VASP, and the static one 9%. In this cell, the program warned that the k-points may be too few for this response.", "electronic_dielectric_constant": 11.2, "static_dielectric_constant": 20.7, "mean_born_charges_e": {"Si": 1.69, "Te": -0.59}}, "run_times": ["r²SCAN+rVV10 relaxation, perturbation theory with a field and Allen–Feldman sums in our DFT code (100 atoms): 2,898 s on 16 vCPUs (AMD EPYC)."]}